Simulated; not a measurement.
{"material": "amorphous Fe₇₃Si₁₇Nb₁₀", "nominal_atomic_percent": {"Fe": 73.0, "Nb": 10.0, "Si": 17.0}, "how_its_cells_were_made": "The learned potential PET-OMat-S 1.0 cooled 4 melts of about 100 atoms (starting temperature 1800 to 1900 K) at 19 to 62 K/ps, with its pressure corrected to DFT's, to 45% of their starting temperature, and then to 300 K in a few ps. VASP, in r²SCAN at one k-point, with collinear spin from a ferromagnetic start, then relaxed each glass's atoms and volume at 0 K. So fast a quench leaves more disorder than a real glass has, and the composition may really crystallise or unmix.", "cell": "Number 4 of 4. One cell's values scatter about the glass's.", "atoms_in_the_cell": {"Fe": 73, "Nb": 10, "Si": 17}, "structure": {"method": "A learned potential's quench, relaxed in r²SCAN by VASP.", "cubic_cell_side_angstrom": 10.774, "positions_angstrom": {"Fe": [[8.88, 8.59, 2.08], [0.48, 8.8, 5.77], [2.83, 6.83, 1.39], [6.51, 9.38, 9.65], [0.14, 1.78, 3.49], [4.92, 10.44, 8.39], [8.3, 4.79, 7.6], [1.12, 6.27, 10.51], [10.05, 3.38, 1.76], [4.15, 6.92, 3.38], [2.58, 0.49, 0.7], [4.67, 1.84, 9.34], [2.7, 9.05, 2.13], [4.53, 0.22, 2.4], [8.12, 1.68, 0.85], [7.29, 10.7, 6.9], [10.18, 10.68, 7.16], [8.38, 7.1, 8.39], [3.53, 3.33, 7.41], [7.16, 10.56, 2.51], [3.05, 4.72, 2.89], [7.7, 6.38, 5.77], [3.17, 0.99, 7.05], [9.54, 5.83, 0.57], [8.83, 8.69, 6.51], [6.14, 0.6, 4.5], [6.56, 8.43, 7.45], [6.97, 7.29, 3.54], [1.95, 4.62, 8.76], [0.49, 4.2, 4.23], [5.05, 9.14, 3.84], [8.38, 2.43, 3.37], [7.74, 4.04, 1.58], [0.37, 7.61, 1.77], [9.39, 7.97, 4.29], [0.44, 9.94, 1.16], [8.68, 9.51, 8.75], [7.11, 1.04, 9.21], [2.74, 4.55, 0.43], [8.63, 2.15, 7.35], [8.63, 10.19, 0.25], [3.76, 0.61, 4.82], [3.97, 2.59, 3.23], [4.2, 9.45, 10.59], [8.88, 4.02, 5.39], [1.74, 7.05, 8.12], [2.14, 2.65, 5.13], [10.24, 5.68, 8.9], [4.15, 2.48, 0.92], [4.86, 9.72, 6.18], [1.7, 2.84, 1.92], [5.86, 0.48, 0.41], [2.01, 8.6, 10.31], [3.74, 4.91, 5.11], [4.66, 4.35, 9.51], [3.88, 5.72, 7.57], [7.33, 5.32, 10.01], [2.1, 0.59, 3.0], [6.04, 4.3, 6.44], [5.67, 7.12, 9.99], [0.41, 10.22, 9.53], [2.46, 2.49, 9.96], [10.27, 8.09, 10.34], [7.27, 6.31, 1.49], [6.33, 3.04, 10.75], [5.66, 1.59, 7.06], [0.08, 1.46, 0.43], [2.72, 9.25, 4.58], [2.83, 7.38, 6.07], [4.18, 8.09, 8.18], [1.19, 0.35, 5.41], [10.72, 4.01, 7.22], [2.14, 9.57, 7.35]], "Nb": [[6.21, 4.57, 3.89], [5.74, 8.46, 1.53], [10.26, 6.36, 6.2], [0.88, 1.85, 8.14], [5.28, 7.03, 5.64], [1.48, 6.85, 3.97], [5.15, 5.17, 1.24], [9.21, 5.63, 3.25], [8.93, 3.38, 9.83], [9.08, 0.07, 4.81]], "Si": [[3.39, 6.45, 9.84], [9.43, 0.92, 9.29], [0.42, 9.49, 3.5], [6.24, 6.07, 7.95], [0.86, 5.21, 1.94], [7.09, 9.12, 5.0], [6.64, 3.28, 8.47], [4.65, 2.74, 5.36], [1.81, 5.09, 6.32], [2.73, 0.14, 9.22], [10.47, 2.18, 5.77], [6.16, 2.19, 2.32], [0.55, 3.85, 10.52], [7.26, 2.35, 5.47], [10.62, 8.34, 8.03], [9.49, 0.38, 2.25], [7.97, 7.8, 10.67]]}}, "density": {"method": "The volume that VASP's r²SCAN gave after the learned potential's quench.", "known_error": "Against 31 measured amorphous metals it was 3% high on average, and its root-mean-square error in a change was 9%.", "g_per_cm3": 7.28}}